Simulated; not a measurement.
{"formula": "Y2TaPt4Ga3", "space_group": "P-4m2", "property": "magnetic moments under pressure", "method": {"name": "r²SCAN, from cells of slightly less and more volume with the shape and atoms relaxed, at 0 K", "program": "dft", "known_error": "In our tests of r²SCAN on three strongly magnetic metals, the net moment's fall with pressure was within 12% of the measured one in two of them, but three times too small in YFe₂, and in 29 crystals whose d ln m/d ln V was 1 or more, another meta-GGA found no magnetic order in half, and typically differed by a factor of two in the rest."}, "notes": ["The values leave out spin–orbit coupling."], "caution": "The crystal's structure or ground state is in some doubt; see the notes after the results.", "structure": {"cell": {"a": 4.11, "c": 11.037}, "sites": [["Y", "2g", 0, 0.5, 0.2593], ["Ta", "1a", 0, 0, 0], ["Pt", "1c", 0.5, 0.5, 0.5], ["Pt", "1d", 0, 0, 0.5], ["Pt", "2g", 0, 0.5, 0.8569], ["Ga", "1b", 0.5, 0.5, 0], ["Ga", "2g", 0, 0.5, 0.634]], "relaxed_in": "r²SCAN", "starting_structure": "a calculated one from the Alexandria database"}, "values": {"log_moment_slope_with_log_volume": null, "hydrostatic_bulk_modulus_GPa": 149}, "ground_state": {"method": "r²SCAN", "program": "dft", "energy_above_hull_meV_per_atom": 81, "magnetic_order": "ferromagnetic", "kind_of_order_is_decided_in_this_method": false}, "notes_on_the_results": {"notes": ["With 2% less and more volume (steps of 0.02 in ln V), and the shape and atoms relaxed, in the same magnetic order, the pressure changes by +3.12 and −2.84 GPa, which is a bulk modulus of 149 GPa. Each 1% of volume changes a by 0.44% and c by 0.13%.", "The remaining notes are on the crystal's structure and ground state.", "The magnetic order is undecided, since a rougher run with opposed spins, which are slight within the atomic spheres, ended near or below parallel spins and wasn't followed up. DFT often gives a metal weak moments that the real one lacks, so this one's may not be real.", "The moments vanish in a run with spin–orbit coupling, so the magnetic order that is given may exist only without it.", "The run with spin–orbit coupling was repeated from larger moments and by direct minimisation, which found no state that keeps the moments. No other order of spins was started. On the same coarse k-mesh, a run without the coupling has 64% of the ground state's largest moment, so these runs can't show what the coupling does to the ground state's own moments. The first runs, with the coupling and without it, were on the DFT code, and the repeats on 0.2.0."]}, "run_times": {"this_property": ["r²SCAN relaxation in a fixed cell, 5 runs (10 atoms, 432 k-points, spin-polarised): from 32 s (4 steps) to 58 s (3 steps) on 16 vCPUs, summing to 3.5 min."]}}